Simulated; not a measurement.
{"formula": "Hf4Co7Ge6", "space_group": "Im-3m", "property": "relaxed structure and formation energy", "method": {"name": "r²SCAN", "program": "dft", "known_error": "On magnetic metals in our tests, it missed measured formation enthalpies by 0.08 eV per atom and volumes by 2% on average. Its competing phases and elements may have used one too. Put on one zero, their energies agreed within 0.13 meV per atom in nine of ten, but about one magnetic run in fifty ended in another state."}, "notes": ["A learned potential took the relaxation's first steps, and DFT finished it. No distortion of lower symmetry was looked for, except any that an order of spins or orbitals brings, so the crystal may be unstable against one.", "The values with spin–orbit coupling rest on a further run, with no atom moved and the spins started along c. All the others leave it out.", "The hull is built from a list of measured and predicted phases of these elements, in the same method. Most of those were relaxed by a learned potential and then loosely by DFT, which in a few left the potential's cell as it was.", "In our tests the cohesive energies of 22 transition metals missed by 0.4 eV per atom on average, and a compound carries its elements' errors in proportion.", "The states at the Fermi level are averaged over about 0.1 eV.", "A label such as Co1 counts that element's sites, in the structure's order.", "The formation energy is relative to hcp Hf, ferromagnetic fcc Co (lower in r²SCAN than its usual form) and diamond Ge.", "Our list of phases has no other structure of this formula, so none was compared.", "r²SCAN puts the magnetic metals Cr, Fe and Co too low in energy beside many of their compounds, so one that has been made can seem unstable, most of all where that element is among its competing phases. In our tests, the formation energies of CoSb, Co₂P, Zr₂Co, HfCo₂, FeGe, FeSi and Cr₃Si lay about 0.1 to 0.2 eV per atom above measured ones, but those of Pt's alloys with Cr or Fe (CrPt₃, FePt, FePt₃ and Fe₃Pt) lay about as far below.", "r²SCAN can give a metal moments that are too large, or that the real one lacks, and can choose the wrong order."], "caution": "Some of these results are doubtful; see the notes after them.", "values": {"formation_energy_eV_per_atom": -0.505, "energy_above_hull_meV_per_atom": 0, "cohesive_energy_eV_per_atom": 5.32, "band_gap_eV": 0.0, "states_at_fermi_level_per_eV_per_atom": 0.37, "unenhanced_sommerfeld_coefficient_mJ_per_K2_per_mol_of_atoms": 0.88, "density_g_per_cm3": 10.93, "volume_Å3_per_atom": 13.96, "magnetic_order": "ferrimagnetic", "kind_of_order_is_decided_in_this_method": true, "net_moment_μB_per_formula_unit": 0.99, "formation_energy_with_spin_orbit_eV_per_atom": -0.505, "band_gap_with_spin_orbit_eV": 0.0, "states_at_fermi_level_with_spin_orbit_per_eV_per_atom": 0.38, "dimensions_of_bonding": 3, "is_polar": false, "nearest_neighbours_Å": {"Co–Ge": 2.42, "Hf–Co": 2.76}, "neighbours": {"Hf": "6 Co at 2.76 Å and 6 Ge at 2.81 Å [distorted cuboctahedron]", "Co1": "6 Ge at 2.47 Å [octahedron]", "Co2": "4 Ge at 2.42 Å, 4 Co at 2.76 Å and 4 Hf at 2.76 Å [distorted cuboctahedron]", "Ge": "5 Co (4 at 2.42 and 1 at 2.47 Å) and 4 Hf at 2.81 Å"}, "shortest_distances_of_other_pairs_Å": {"Ge–Ge": 2.86, "Hf–Hf": 3.9}, "lowest_mixture_of_other_formulas": [{"formula": "HfCoGe", "space_group": "Pnma", "share_of_atoms": 0.706, "formation_energy_eV_per_atom": -0.63, "structure_is_from": "the Materials Project"}, {"formula": "CoGe", "space_group": "Pnma", "share_of_atoms": 0.235, "formation_energy_eV_per_atom": -0.104, "structure_is_by_analogy": true}, {"formula": "Co", "share_of_atoms": 0.059}], "energy_above_that_mixture_meV_per_atom": -36}, "structure": {"cell": {"a": 7.8}, "sites": [["Hf", "8c", 0.25, 0.25, 0.25], ["Co", "2a", 0, 0, 0], ["Co", "12d", 0.25, 0, 0.5], ["Ge", "12e", 0.3164, 0, 0]], "relaxed_in": "r²SCAN", "before_relaxation": {"source": "a calculated one from the Materials Project", "space_group": "Im-3m", "cell": {"a": 7.833}, "sites": [["Hf", "8c", 0.25, 0.25, 0.25], ["Co", "2a", 0, 0, 0], ["Co", "12d", 0.25, 0, 0.5], ["Ge", "12e", 0.3166, 0, 0]]}}, "notes_on_the_results": {"notes": ["The relaxed crystal is itself among the listed phases, one from the Materials Project, and the Materials Project or the COD lists a sample in its space group.", "In its magnetic order, a distortion strains the crystal by up to 0.2% and shifts atoms by up to 0.02 Å, which is averaged out in the structure that is given."]}, "run_times": {"relaxation_and_ground_state": ["r²SCAN single point, 2 runs (17 atoms, 32 k-points, spin-polarised): 54 to 62 s each on 4 vCPUs (Intel Xeon).", "r²SCAN single point, 2 runs (34 atoms, spin-polarised): 10 s (108 k-points, light settings) and 36 s (240 k-points) on one H100 GPU.", "r²SCAN relaxation, 3 runs (17 atoms, 6×6×6 k-mesh, spin-polarised, 5 steps): 43 s to 1.7 min each on 4 vCPUs, summing to 3.5 min.", "r²SCAN relaxation (34 atoms, 96 k-points, spin-polarised, 5 steps): 2.0 min on 16 vCPUs (Intel Xeon).", "r²SCAN single point, 5 runs: from 28 s (17 atoms, 6×6×6 k-mesh, light settings) to 67 s (34 atoms, 108 k-points, spin-polarised, light settings) on 4 vCPUs, summing to 3.2 min.", "r²SCAN single point, 3 runs (spin-polarised): from 50 s (17 atoms, 8×8×8 k-mesh) to 3.0 min (34 atoms, 108 k-points, light settings) on 16 vCPUs, summing to 5.8 min.", "r²SCAN relaxation (34 atoms, 96 k-points, spin-polarised, 5 steps): 68 s on one H100 GPU.", "r²SCAN single point with band energies (17 atoms, 8×8×8 k-mesh, bands at 160 k-points, spin-polarised): 6 s on one H100 GPU.", "r²SCAN single point with band energies, 2 runs (17 atoms, 8×8×8 k-mesh, spin-polarised): 2.7 min (bands at 27 k-points) and 3.4 min (bands at 15 k-points) on 4 vCPUs.", "r²SCAN single point with density of states (17 atoms, 105 k-points, 840-point k-mesh for the density of states, spin-polarised): 4 s on one H100 GPU.", "r²SCAN+SOC single point with density of states (17 atoms, 105 k-points, 840-point k-mesh for the density of states): 79 s on one H100 GPU.", "Together these used 3.1 vCPU-hours and 3.4 min of an H100."]}}